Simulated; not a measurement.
{"formula": "NaLiZn2F8", "space_group": "C2/m", "property": "band gap", "method": {"name": "HSE06, without phonons or spin–orbit coupling", "program": "dft", "known_error": "We have no test on such magnets, and in our tests on 44 magnetic insulators of 3d metals HSE06 missed the measured gap by 0.7 eV on average."}, "notes": ["Whether the gap is direct is judged in the zone of the magnetic cell, which is twice as large as the crystal's primitive cell and folds its bands.", "The remaining notes are on the crystal's structure and ground state.", "r²SCAN can choose the wrong magnetic order, or give one to a crystal that really has none."], "caution": "The crystal's structure or ground state is in some doubt; see the notes after the results.", "structure": {"cell": {"a": 6.934, "b": 6.387, "c": 6.342, "beta": 95}, "sites": [["Na", "2a", 0, 0, 0], ["Li", "2c", 0, 0, 0.5], ["Zn", "4i", 0.4976, 0, 0.7431], ["F", "4i", 0.309, 0, 0.5133], ["F", "4i", 0.3228, 0, 0.0175], ["F", "8j", 0.0017, 0.213, 0.7308]], "relaxed_in": "r²SCAN", "starting_structure": "a calculated one from the Alexandria database"}, "values": {"band_gap_eV": 2.19, "gap_type": "indirect", "least_direct_gap_eV": 2.3, "sizes_of_the_largest_moments_within_atomic_spheres_μB": {"Zn": 0.31, "F": 0.18}}, "ground_state": {"method": "r²SCAN", "program": "dft", "energy_above_hull_meV_per_atom": 46, "band_gap_eV": 0.79, "magnetic_order": "antiferromagnetic"}, "notes_on_the_results": {"notes": ["The remaining notes are on the crystal's structure and ground state.", "In its magnetic order, a distortion shifts atoms by up to 0.02 Å, which is averaged out in the structure that is given."]}, "run_times": {"this_property": ["HSE06 single point with band energies (24 atoms, 30 k-points, bands at 12 k-points, spin-polarised): 2.4 min on 16 vCPUs (Intel Xeon)."]}}